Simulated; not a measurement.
{"formula": "BaSrPdAg", "space_group": "Amm2", "property": "electron–phonon coupling and superconductivity", "method": {"name": "Harmonic phonons and their coupling to the electrons by linear response in r²SCAN, without spin–orbit coupling, and then the isotropic Eliashberg equations, with an assumed μ* of 0.13, the conventional value (arXiv:cond-mat/9604124), which we take at the phonons' root mean square energy", "program": "dft", "known_error": "In our tests on 39 superconductors it gave 0.3 to 5.5 times the measured transition temperature, and typically 1.3 times, on 20 its λ was typically 1.5 times the value inferred from experiment, and a few metals that hardly superconduct, or don't, got transitions of up to 12 K."}, "notes": ["The mesh of phonons stands for a supercell 12 Å wide. The electrons' smearing of 0.4 eV, with which the phonons were calculated, can hide a weak charge-density wave. For the sums over the Fermi surface, the phonons and their coupling were interpolated onto a much denser mesh.", "A transition temperature of zero means that none was found down to 0.1 K."], "caution": "Some of these results are doubtful; see the notes after them.", "values": {"electron_phonon_coupling_lambda": 0.19, "lambda_by_the_element_that_moves": {"Ba": 0.05, "Sr": 0.04, "Pd": 0.05, "Ag": 0.04}, "three_lowest_branches_share_of_lambda_percent": 40, "most_strongly_coupled_share_of_the_zone_that_gives_half_of_lambda_percent": 44, "superconducting_temperature_K": 0.0, "superconducting_temperature_at_other_mu_star_K": {"0.10": 0, "0.16": 0}, "superconducting_temperature_anisotropic_K": 0.0, "sommerfeld_coefficient_with_phonon_enhancement_mJ_per_K2_per_mol_of_formula_units": 5.0, "states_of_both_spins_at_fermi_level_per_eV_per_atom": 0.44, "plasma_energy_eV": 3.5, "root_mean_square_fermi_speed_1e6_m_per_s": 0.58, "coupling_weighted_logarithmic_mean_phonon_energy_meV": 7.9, "coupling_weighted_root_mean_square_phonon_energy_meV": 9.0, "lambda_times_mean_square_phonon_energy_meV2": 15, "phonon_energy_below_which_half_of_lambda_lies_meV": 7.8, "highest_phonon_energy_meV": 16}, "structure": {"cell": {"a": 4.755, "b": 4.447, "c": 11.843}, "sites": [["Ba", "2a", 0, 0, 0], ["Sr", "2b", 0.5, 0, 0.2782], ["Pd", "2a", 0, 0, 0.7137], ["Ag", "2b", 0.5, 0, 0.5784]], "relaxed_in": "r²SCAN", "starting_structure": "a calculated one from the Alexandria database"}, "ground_state": {"method": "r²SCAN", "program": "dft", "energy_above_hull_meV_per_atom": 16, "magnetic_order": "none"}, "notes_on_the_results": {"notes": ["With an eighth of the points on the mesh for the Fermi surface, λ comes out 1% higher. The full mesh's density of states is within 3% of the converged one. The phonons' own mesh wasn't refined. The phonons were calculated directly at none of the wavevectors that would double the primitive cell, so an instability there could be missed."]}, "run_times": {"this_property": ["r²SCAN single point (4 atoms, 72 k-points): 7 s on 4 vCPUs (Intel Xeon).", "r²SCAN relaxation (4 atoms, 320 k-points, 4 steps): 33 s on 4 vCPUs (Intel Xeon).", "r²SCAN relaxation (4 atoms, 1,728 k-points, 4 steps): 24 s on 16 vCPUs (Intel Xeon).", "r²SCAN DFPT electron–phonon coupling with its ground state, Boltzmann resistivity and Eliashberg equations (4 atoms, 405 k-points, 15-point q-mesh, 7,680-point fine k- and q-mesh): 10 min on 60 vCPUs (Intel Xeon).", "Together these used 10 vCPU-hours."]}}